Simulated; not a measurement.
{"formula": "Ag3BrF5", "space_group": "C2/m", "property": "altermagnetism and spin splitting", "method": {"name": "r²SCAN", "program": "dft", "known_error": "Its classing of a given order agreed with a second analysis for all 137 antiferromagnets in our tests, so it is as sure as the calculated order and structure."}, "notes": ["These values belong to the calculated collinear order, which may well not be the real one, and another order would have others.", "The remaining notes are on the crystal's structure and ground state.", "Without a U, r²SCAN can turn an insulating oxide or halide with moments into a metal.", "r²SCAN can give a metal moments that are too large, or that the real one lacks, and can choose the wrong order."], "structure": {"cell": {"a": 10.504, "b": 6.968, "c": 8.716, "beta": 111.25}, "sites": [["Ag", "2a", 0, 0, 0], ["Ag", "2c", 0, 0, 0.5], ["Ag", "4i", 0.3253, 0, 0.8371], ["Ag", "4i", 0.3748, 0, 0.3032], ["Br", "4i", 0.1399, 0, 0.3124], ["F", "4g", 0, 0.2981, 0], ["F", "4i", 0.2401, 0, 0.0103], ["F", "4i", 0.4127, 0, 0.6583], ["F", "8j", 0.1378, 0.2036, 0.6892]], "relaxed_in": "r²SCAN", "starting_structure": "a calculated one from the Alexandria database"}, "values": {"is_altermagnet": false, "largest_spin_moment_within_a_sphere_μB": 0.44}, "ground_state": {"method": "r²SCAN", "program": "dft", "energy_above_hull_meV_per_atom": 50, "magnetic_order": "antiferromagnetic"}, "notes_on_the_results": {"notes": ["In the calculated order, spins are parallel out to 3.90 Å, and opposed in all of the Ag1–Ag3 pairs at 3.95 Å and in all of the Ag3–Ag4 pairs at 4.02 Å. An element's sites are numbered as they come in the structure. The real crystal's pattern can be another.", "It isn't an altermagnet, since a translation takes one spin's atoms to the other's, which makes the two spins' bands the same at every k-point. None of the orders that were searched is one."]}}